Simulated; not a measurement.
{"formula": "Nb3Mo2Mn", "space_group": "Cmmm", "property": "altermagnetism and spin splitting", "method": {"name": "r²SCAN", "program": "dft", "known_error": "Its classing of a given order agreed with a second analysis for all 137 antiferromagnets in our tests, so it is as sure as the calculated order and structure."}, "notes": ["The remaining notes are on the crystal's structure and ground state.", "r²SCAN can give a metal moments that are too large, or that the real one lacks, and can choose the wrong order."], "structure": {"cell": {"a": 4.526, "b": 13.578, "c": 6.394}, "sites": [["Nb", "4k", 0, 0, 0.2481], ["Nb", "8n", 0, 0.3337, 0.2473], ["Mo", "2b", 0.5, 0, 0], ["Mo", "2c", 0.5, 0, 0.5], ["Mo", "4i", 0, 0.1671, 0], ["Mn", "4j", 0, 0.1688, 0.5]], "relaxed_in": "r²SCAN", "starting_structure": "a calculated one from the Alexandria database"}, "values": {"is_altermagnet": false, "largest_spin_moment_within_a_sphere_μB": 2.95}, "ground_state": {"method": "r²SCAN", "program": "dft", "energy_above_hull_meV_per_atom": 57, "magnetic_order": "antiferromagnetic"}, "notes_on_the_results": {"notes": ["In the calculated order, spins are parallel out to 4.58 Å, and opposed in all of the Mn–Mn pairs at 6.39 Å and in none at 6.44 Å. The real crystal's pattern can be another.", "It isn't an altermagnet, since a translation takes one spin's atoms to the other's, which makes the two spins' bands the same at every k-point. None of the orders that were searched is one."]}}